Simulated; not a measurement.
{"formula": "FeScO3", "space_group": "R3c", "property": "relaxed structure and formation energy", "method": {"name": "r²SCAN+U (U = 2.5 eV on Fe)", "program": "dft", "known_error": "On oxides and halides with a U in our tests, it missed measured formation enthalpies by 0.03 eV per atom and volumes by 1% on average. Its competing phases and elements may have used any of our builds. Put on one zero, their energies agreed within 0.13 meV per atom in nine of ten, but about one magnetic run in fifty ended in another state."}, "notes": ["A learned potential took the relaxation's first steps, and DFT finished it. No distortion of lower symmetry was looked for, except any that an order of spins or orbitals brings, so the crystal may be unstable against one.", "The hull is built from a list of measured and predicted phases of these elements, in the same method. Most of those were relaxed by a learned potential and then loosely by DFT, which in a few left the potential's cell as it was.", "The energies of the metals with a U, and of O₂, F₂ and Cl₂, each have a shift that is fitted to measured formation enthalpies.", "The measured crystal that matches it was made under high pressure, and may be only metastable at normal pressure.", "The formation energy is relative to Fe's fitted energy, hcp Sc (ferromagnetic in r²SCAN, unlike the real metal; the moments lower that metal by about 40 meV per Sc atom) and O₂'s fitted energy.", "A real form can lie above another if it is made at high pressure or temperature. DFT can also misrank two forms, as r²SCAN puts rutile above anatase, and hcp Co above bcc.", "In our tests on oxides, the gap in r²SCAN with a U missed measured ones by 0.5 eV on average, and was about as often too wide as too narrow.", "r²SCAN+U can choose the wrong magnetic order, or give one to a crystal that really has none."], "values": {"formation_energy_eV_per_atom": -2.793, "energy_above_hull_meV_per_atom": 31, "band_gap_eV": 2.97, "gap_is_direct": false, "least_direct_gap_eV": 3.03, "density_g_per_cm3": 4.54, "volume_Å3_per_atom": 10.89, "magnetic_order": "antiferromagnetic", "kind_of_order_is_decided_in_this_method": true, "net_moment_μB_per_formula_unit": 0.0, "dimensions_of_bonding": 3, "is_polar": true, "nearest_neighbours_Å": {"Fe–O": 1.96, "Sc–O": 2.07}, "neighbours": {"Fe": "6 O (3 at 1.96 and 3 at 2.13 Å) [FeO₆ octahedron, angles 79 to 101°]", "Sc": "6 O (3 at 2.07 and 3 at 2.17 Å) [ScO₆ octahedron, angles 77 to 105°]", "O": "2 Fe at 1.96 and 2.13 Å and 2 Sc at 2.07 and 2.17 Å"}, "shortest_distances_of_other_pairs_Å": {"Fe–Sc": 2.94, "Fe–Fe": 3.8, "Sc–Sc": 3.8}, "lowest_mixture_of_other_formulas": [{"formula": "Fe2O3", "space_group": "R-3c", "share_of_atoms": 0.5, "formation_energy_eV_per_atom": -1.703, "structure_is_from": "the Materials Project"}, {"formula": "Sc2O3", "space_group": "Ia-3", "share_of_atoms": 0.5, "formation_energy_eV_per_atom": -3.946, "structure_is_from": "the Materials Project"}], "energy_above_that_mixture_meV_per_atom": 31}, "structure": {"cell": {"a": 5.202, "c": 13.935}, "sites": [["Fe", "6a", 0, 0, 0], ["Sc", "6a", 0, 0, 0.2113], ["O", "18b", 0.0194, 0.3104, 0.1036]], "relaxed_in": "r²SCAN+U (U = 2.5 eV on Fe)", "before_relaxation": {"source": "a measured one from the Crystallography Open Database", "space_group": "R3c", "cell": {"a": 5.197, "c": 13.936}, "sites": [["Fe", "6a", 0, 0, 0], ["Sc", "6a", 0, 0, 0.2105], ["O", "18b", 0.016, 0.3112, 0.1045]]}}, "measured": ["Measured at 300 K: a = 5.197 Å and c = 13.936 Å (Kawamoto et al., Journal of the American Chemical Society, 2014; COD 4122825). That crystal was made under high pressure. The relaxed volume is 0.2% larger. In the measured cell, the relaxed fractional coordinates put every atom within 0.03 Å of its measured place.", "The measured magnetic order is antiferromagnetic, in a slightly canted G-type pattern, at 5 K (quoted by Lovesey and Khalyavin, arXiv:1612.07666, 2016).", "The measured ordered moment of its Fe atoms is about 3.71 μB, at 5 K (quoted by Lovesey and Khalyavin, arXiv:1612.07666, 2016).", "The measured Néel temperature is 545 K (quoted by Song and Zhang, Scientific Reports, 2016).", "A real order can be non-collinear, or repeat over a longer distance than any of the few arrangements that are calculated.", "An ordered moment that is measured by neutrons includes the orbital part, and in an antiferromagnet is lowered by zero-point fluctuations of the spins, while a calculated one is the spin within a sphere."], "notes_on_the_results": {"notes": ["Through its 6 O, Fe shares a face with 1 Sc, edges with 3 Sc, and corners with 6 Fe (Fe–O–Fe 136°) and 3 Sc. Through its 6 O, Sc shares a face with 1 Fe, edges with 3 Fe, and corners with 3 Fe and 6 Sc (Sc–O–Sc 127°).", "Another structure of this formula, one from the Materials Project in space group P6_3cm, lies 8 meV per atom below the crystal. That structure has a formation energy of −2.802 eV per atom and 11.1 Å³ per atom, and is listed with 30 atoms in its primitive cell. On its own mesh of k-points, that structure's gap is 2.0 eV in r²SCAN+U (a full calculation may find another magnetic order, and a gap that differs by about 1 eV).", "Occupations of the d shells' natural orbitals, out of 1 for each spin, with U = 2.5 eV on Fe: Fe, majority 1.00 × 3, 0.99 × 2 and minority 0.26 × 2, 0.11, 0.10 × 2.", "The band gap is indirect, from a point near k = (0.35, 0, 0.55) to the zone-boundary point k = (0, 0.5, 1). The least direct gap lies at a point near k = (0, 0, 0.29). Here k is in the reciprocal axes of the conventional cell."]}, "run_times": {"relaxation_and_ground_state": ["The learned potential PET-OMat, first guess at the structure, which DFT may not use (10 atoms): 6 s on 4 vCPUs (AMD EPYC).", "r²SCAN+U single point, 11 runs (spin-polarised): from 9 s (10 atoms, 108 k-points, light settings) to 34 s (10 atoms, 7×7×7 k-mesh) on 4 vCPUs (AMD EPYC), summing to 3.4 min.", "r²SCAN+U single point (20 atoms, 64 k-points, spin-polarised, light settings): 13 s on 16 vCPUs (AMD EPYC).", "r²SCAN+U relaxation (10 atoms, 108 k-points, spin-polarised, 5 steps): 23 s on 4 vCPUs (AMD EPYC).", "r²SCAN+U relaxation (10 atoms, 108 k-points, spin-polarised, 7 steps): 12 s on 16 vCPUs (AMD EPYC).", "r²SCAN+U single point (10 atoms, 108 k-points, light settings): 6 s on 4 vCPUs (AMD EPYC).", "r²SCAN+U single point with band energies, 3 runs (10 atoms, 7×7×7 k-mesh, spin-polarised): from 8 s (bands at 15 k-points) to 12 s (bands at 92 k-points) on 16 vCPUs (AMD EPYC), summing to 31 s.", "Together these used 31 vCPU-minutes."]}}